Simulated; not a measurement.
{"formula": "PbSnF6", "space_group": "R-3", "property": "electric field gradients and quadrupole couplings", "method": {"name": "r²SCAN", "program": "dft", "known_error": "In our tests on 74 crystals, 83 quadrupole couplings of various elements lay typically 10% from the measured ones, and within 25% four times in five, though small ones can be far off."}, "notes": ["The gradients are for atoms at rest. Vzz is the tensor's principal value of largest size.", "Spin–orbit coupling is left out, which can move the gradients at and beside Pb and Sn. In our tests it moved some heavy elements' by next to nothing, and Bi's in Bi₂Se₃ by over half.", "We haven't compared a gradient at Pb with measurement, so the known error doesn't cover it.", "The remaining notes are on the crystal's structure and ground state.", "Without spin–orbit coupling, the gap in r²SCAN of a halide of Tl or Pb is typically about 10% too narrow.", "With spin–orbit coupling a gap in r²SCAN is usually too narrow, so it needn't be nearer the real one than the gap without."], "caution": "The crystal's structure or ground state is in some doubt; see the notes after the results.", "structure": {"cell": {"a": 5.508, "c": 15.808}, "sites": [["Pb", "3a", 0, 0, 0], ["Sn", "3b", 0, 0, 0.5], ["F", "18f", 0.0435, 0.3753, 0.2399]], "relaxed_in": "r²SCAN", "starting_structure": "a calculated one, made by putting other elements into a structure from the Materials Project or the Crystallography Open Database and relaxing it with the learned potential PET-OMat"}, "values": {"sites": {"Pb": {"Vzz_1e21_V_per_m2": -4.28, "asymmetry": 0.0}, "Sn": {"Vzz_1e21_V_per_m2": -1.47, "asymmetry": 0.0}, "F": {"Vzz_1e21_V_per_m2": 11.9, "asymmetry": 0.16, "Vzz_axis": "towards a neighbouring Sn"}}}, "ground_state": {"method": "r²SCAN", "program": "dft", "energy_above_hull_meV_per_atom": 16, "magnetic_order": "none"}, "notes_on_the_results": {"notes": ["By Löwdin's projections, F's p orbital along the axis of Vzz holds 1.76 electrons, and the two across it 1.94 each on average. These counts move charge from anions to cations, so they compare only between sites with like neighbours, and to about 0.03 electron. In our tests an imbalance of under 0.2 electron followed the gradient poorly.", "The remaining notes are on the crystal's structure and ground state.", "The crystal lies 16 meV per atom above another structure of this formula, one from our own calculations in space group P-1."]}, "run_times": {"this_property": ["r²SCAN single point with electric field gradients (8 atoms, 320 k-points): 7 s on 4 vCPUs (Intel Xeon).", "r²SCAN single point (8 atoms, 320 k-points): 9 s on 4 vCPUs (Intel Xeon).", "Together these used 64 vCPU-seconds."]}}